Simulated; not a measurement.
{"formula": "Co3Cr4(PO4)6", "space_group": "P-1", "property": "electric field gradients and quadrupole couplings", "method": {"name": "r²SCAN+U (U = 2.3 eV on Co and 1 eV on Cr)", "program": "dft", "known_error": "In our tests on 74 crystals, none a known magnet or with a U, 83 quadrupole couplings lay typically 10% from the measured ones, but small ones can be far off, and in four salts with nearly degenerate d orbitals Fe's Mössbauer splittings were mostly 1.6 to 3 times too large."}, "notes": ["The gradients are for atoms at rest. Vzz is the tensor's principal value of largest size. A coupling is the size of eQVzz/h, for the isotope's tabulated quadrupole moment Q (Stone, IAEA, INDC(NDS)-0833, 2021). A site's number counts its element's sites in the structure's order.", "The gradients are those of the magnetic state, whose order, uneven filling of the orbitals or slight distortion can give a site a gradient or an asymmetry that the structure's symmetry forbids. Where it makes a site's atoms differ, the largest is given. An NQR line leaves out the hyperfine field of that order, which would split it.", "The remaining notes are on the crystal's structure and ground state.", "In our tests on oxides, the gap in r²SCAN with a U missed measured ones by 0.5 eV on average, and was about as often too wide as too narrow.", "r²SCAN+U can choose the wrong magnetic order, or give one to a crystal that really has none."], "caution": "Some of these results are doubtful; see the notes after them.", "structure": {"cell": {"a": 6.296, "b": 7.875, "c": 9.274, "alpha": 105.27, "beta": 108.17, "gamma": 101.89}, "sites": [["Co", "1a", 0, 0, 0], ["Co", "2i", 0.2982, 0.814, 0.2956], ["Cr", "2i", 0.05, 0.7155, 0.5233], ["Cr", "2i", 0.3807, 0.4586, 0.1086], ["P", "2i", 0.0953, 0.5963, 0.8337], ["P", "2i", 0.22, 0.1462, 0.7655], ["P", "2i", 0.3905, 0.2352, 0.3665], ["O", "2i", 0.0083, 0.1847, 0.6544], ["O", "2i", 0.0714, 0.548, 0.6543], ["O", "2i", 0.1212, 0.7925, 0.9171], ["O", "2i", 0.1204, 0.5351, 0.16], ["O", "2i", 0.2076, 0.9467, 0.7028], ["O", "2i", 0.2205, 0.2003, 0.9399], ["O", "2i", 0.2474, 0.2875, 0.4652], ["O", "2i", 0.2657, 0.0374, 0.2373], ["O", "2i", 0.3159, 0.5428, 0.9185], ["O", "2i", 0.3709, 0.7595, 0.5087], ["O", "2i", 0.4459, 0.3699, 0.283], ["O", "2i", 0.4517, 0.2679, 0.7693]], "relaxed_in": "r²SCAN+U (U = 2.3 eV on Co and 1 eV on Cr)", "starting_structure": "a calculated one from the Materials Project"}, "values": {"sites": {"Co1": {"Vzz_1e21_V_per_m2": 9.51, "asymmetry": 0.31, "Vzz_axis": "at 67° to its shortest bond (to O)", "isotope": "59Co", "quadrupole_coupling_size_MHz": 96.5, "highest_NQR_line_MHz": 20.5}, "Co2": {"Vzz_1e21_V_per_m2": -6.34, "asymmetry": 0.22, "Vzz_axis": "towards a neighbouring O", "isotope": "59Co", "quadrupole_coupling_size_MHz": 64.3, "highest_NQR_line_MHz": 13.7}, "Cr1": {"Vzz_1e21_V_per_m2": -2.45, "asymmetry": 0.25, "isotope": "53Cr", "quadrupole_coupling_size_MHz": 8.9, "highest_NQR_line_MHz": 4.49}, "Cr2": {"Vzz_1e21_V_per_m2": -3.54, "asymmetry": 0.35, "isotope": "53Cr", "quadrupole_coupling_size_MHz": 12.8, "highest_NQR_line_MHz": 6.55}, "P1": {"Vzz_1e21_V_per_m2": -3.28, "asymmetry": 0.36}, "P2": {"Vzz_1e21_V_per_m2": -1.95, "asymmetry": 0.39}, "P3": {"Vzz_1e21_V_per_m2": 1.47, "asymmetry": 0.81}, "O1": {"Vzz_1e21_V_per_m2": 9.81, "asymmetry": 0.63, "isotope": "17O", "quadrupole_coupling_size_MHz": 6.07, "highest_NQR_line_MHz": 1.71}, "O2": {"Vzz_1e21_V_per_m2": 9.55, "asymmetry": 0.96, "isotope": "17O", "quadrupole_coupling_size_MHz": 5.91, "highest_NQR_line_MHz": 1.57}, "O3": {"Vzz_1e21_V_per_m2": 9.63, "asymmetry": 0.16, "isotope": "17O", "quadrupole_coupling_size_MHz": 5.96, "highest_NQR_line_MHz": 1.78}, "O4": {"Vzz_1e21_V_per_m2": 9.38, "asymmetry": 0.79, "isotope": "17O", "quadrupole_coupling_size_MHz": 5.81, "highest_NQR_line_MHz": 1.59}, "O5": {"Vzz_1e21_V_per_m2": 10.6, "asymmetry": 0.17, "isotope": "17O", "quadrupole_coupling_size_MHz": 6.54, "highest_NQR_line_MHz": 1.95}, "O6": {"Vzz_1e21_V_per_m2": 9.66, "asymmetry": 0.77, "isotope": "17O", "quadrupole_coupling_size_MHz": 5.98, "highest_NQR_line_MHz": 1.64}, "O7": {"Vzz_1e21_V_per_m2": 11.0, "asymmetry": 0.09, "isotope": "17O", "quadrupole_coupling_size_MHz": 6.8, "highest_NQR_line_MHz": 2.04}, "O8": {"Vzz_1e21_V_per_m2": -8.83, "asymmetry": 0.89, "isotope": "17O", "quadrupole_coupling_size_MHz": 5.47, "highest_NQR_line_MHz": 1.47}, "O9": {"Vzz_1e21_V_per_m2": 10.2, "asymmetry": 0.86, "isotope": "17O", "quadrupole_coupling_size_MHz": 6.34, "highest_NQR_line_MHz": 1.72}, "O10": {"Vzz_1e21_V_per_m2": 9.37, "asymmetry": 0.86, "isotope": "17O", "quadrupole_coupling_size_MHz": 5.8, "highest_NQR_line_MHz": 1.57}, "O11": {"Vzz_1e21_V_per_m2": 11.1, "asymmetry": 0.14, "isotope": "17O", "quadrupole_coupling_size_MHz": 6.89, "highest_NQR_line_MHz": 2.06}, "O12": {"Vzz_1e21_V_per_m2": 9.72, "asymmetry": 0.86, "isotope": "17O", "quadrupole_coupling_size_MHz": 6.02, "highest_NQR_line_MHz": 1.63}}}, "ground_state": {"method": "r²SCAN+U", "program": "dft", "energy_above_hull_meV_per_atom": 0, "magnetic_order": "antiferromagnetic"}, "notes_on_the_results": {"notes": ["By Löwdin's projections, Co1's d orbitals hold 7.18 electrons, and dxy + dx²−y² − (dxz + dyz)/2 − dz² is +0.28, with z along the axis of Vzz; Co2's d orbitals hold 7.21 electrons, and dxy + dx²−y² − (dxz + dyz)/2 − dz² is −0.18, with z along the axis of Vzz. These counts move charge from anions to cations, so they compare only between sites with like neighbours, and to about 0.03 electron. A positive imbalance makes Vzz more positive, but uneven p orbitals, which aren't counted, often outweigh it.", "Where the asymmetry is near 1, Vzz's sign and axis say little.", "The remaining notes are on the crystal's structure and ground state.", "The electrons with a U may settle in several states, and this is the lowest that a search found in this cell."]}, "run_times": {"this_property": ["r²SCAN+U single point with electric field gradients (74 atoms, 48 k-points, spin-polarised): 9.4 min on 16 vCPUs (AMD EPYC).", "r²SCAN+U single point (74 atoms, 48 k-points, spin-polarised): 9.1 min on 16 vCPUs (AMD EPYC).", "Together these used 4.9 vCPU-hours."]}}